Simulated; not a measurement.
{"formula": "Ca2IrB10", "space_group": "Pbam", "property": "Mössbauer parameters", "of": {"nucleus": "193Ir"}, "method": {"name": "r²SCAN", "program": "dft", "known_error": "These runs use's own PAW data, which differ from the ground state's."}, "notes": ["Spin–orbit coupling is left out, which can move the gradients at and beside Ir. In our tests it moved some heavy elements' by next to nothing, and Bi's in Bi₂Se₃ by over half.", "Where the asymmetry is near 1, the signs and Vzz's axis say little."], "values": {"sites": {"Ir": {"isomer_shift_mm_per_s": 0.97, "quadrupole_splitting_mm_per_s": -4.9, "Vzz_1e21_V_per_m2": -28.4, "asymmetry": 0.86, "Vzz_axis": "at 29° to its shortest bond (to B)"}}}, "structure": {"cell": {"a": 5.717, "b": 11.414, "c": 4.185}, "sites": [["Ca", "4g", 0.2081, 0.3654, 0], ["Ir", "2b", 0, 0, 0.5], ["B", "4h", 0.0511, 0.1921, 0.5], ["B", "4h", 0.1195, 0.543, 0.5], ["B", "4h", 0.1423, 0.6973, 0.5], ["B", "8i", 0.2165, 0.1181, 0.1991]], "relaxed_in": "r²SCAN", "starting_structure": "a calculated one from the Alexandria database"}, "ground_state": {"method": "r²SCAN", "program": "dft", "energy_above_hull_meV_per_atom": 57, "magnetic_order": "none"}, "notes_on_the_results": {"notes": ["The parameters are for atoms at rest. Velocities are for the γ ray of 73 keV. The splitting has the sign of eQVzz, for the ground level's tabulated quadrupole moment Q of +751 mb (Stone, IAEA, INDC(NDS)-0833, 2021).", "By Löwdin's projections in the DFT code, Ir's d orbitals hold 7.72 electrons, and dxy + dx²−y² − (dxz + dyz)/2 − dz² is +0.34, with z along the axis of Vzz. These counts move charge from anions to cations, so they compare only between sites with like neighbours, and to about 0.03 electron. A positive imbalance makes Vzz more positive, but uneven p orbitals, which aren't counted, often outweigh it.", "The isomer shift is against Ir metal, from the density at the nucleus by a straight line that is fitted to the measured shifts of 7 sites. So few sites make the known error itself unsure, and five of them are complex ions, which we calculated in salts of our own choice."]}, "run_times": {"this_property": ["r²SCAN single point with electric field gradients (26 atoms, 378 k-points): 80 s on 4 vCPUs (Intel Xeon).", "r²SCAN single point with electric field gradients on a coarser k-mesh as a check (26 atoms, 180 k-points): 24 s on 4 vCPUs (Intel Xeon).", "r²SCAN single point (26 atoms, 324 k-points): 16 s on 16 vCPUs (AMD EPYC).", "Together these used 11 vCPU-minutes."]}}